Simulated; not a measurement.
{"material": "amorphous Hf₅₆Zr₃₀La₉Si₅ oxide", "family": "amorphous high-κ oxides", "design": {"base": "Hf", "second": "La", "second_percent": 9, "third": "Zr", "third_percent": 30, "fourth": "Si", "fourth_percent": 5, "nitrogen": 0}, "nominal_atomic_percent": {"Hf": 18.95, "La": 3.05, "O": 66.16, "Si": 1.69, "Zr": 10.15}, "method": "One cell of this glass, which learned potentials quenched from the melt and DFT then relaxed. One cell's values scatter about the glass's. Springs kept the hot anions from pairing. So fast a quench leaves more disorder than a real glass has, and the composition may really crystallise or unmix. VASP then calculated the cells in r²SCAN+rVV10 at one k-point, without spin. A cell counts as relaxed if no force is over 0.15 eV/Å. A learned potential proposes how the ions follow a strain or a field, and directions in which it slides are pinned. That can leave one cell's modulus a fifth too high. The moduli are Voigt's averages, an upper bound. Neighbours are counted within 1.32 times the cation's usual distance to its three nearest anions, and their means are over the cations. The mean bond length averages each kind of bond's median. The formation energy is from the elements' crystals and molecules, whose runs had their own cutoff and k-meshes, with no correction. The electrons' responses are plain r²SCAN's. The spectrum is of independent electrons on a finer mesh, with the empty bands raised by HSE06's shift. Tauc's line is fitted where α is 30,000 to 200,000 per cm, and no gap is given where it ends well below the cells' lowest transitions. The index is at 633 nm, from ε∞ in a finite field, with that spectrum's dispersion.", "check_against_measurements": {"summary": "Against measurements on dense films and bulk glasses of oxides and oxynitrides, this method's mean error, and its root-mean-square error in a change, were: density 1% low and 5% (45 cases); Young's modulus 18% low and 21% (29 cases); index 1% high and 3% (34 cases); dielectric constant κ 3% low and 37% (76 cases); Tauc gap 13% low and 23% (31 cases, and 1 with no value). Over amorphous materials of all sorts, they were 1% high and 2% for 50 bond lengths, and 1% high and 13% for 53 coordination numbers. No formation energy or thermal conductivity was compared.", "properties": {"density": {"bar": "met", "least_change_taken_as_resolved": "12%"}, "Young's modulus": {"bar": "missed, with an error in a change of 21% (23% among films), against a bar of 11% and 64% for predicting no change", "least_change_taken_as_resolved": "26%"}, "refractive index": {"bar": "missed, with an error in a change of 4.1% among films, against a bar of 3.5% and 19% for predicting no change", "least_change_taken_as_resolved": "7%"}, "dielectric constant κ": {"bar": "missed, with an error in a change of 37% (45% among films), against a bar of 15% and 90% for predicting no change", "least_change_taken_as_resolved": "57%"}, "Tauc gap": {"bar": "missed, with an error in a change of 23%, against a bar of 9% and 39% for predicting no change", "least_change_taken_as_resolved": "26%"}, "mean bond length": {"bar": "missed, with an error in a change of 2.7% among films, against a bar of 2% and 22% for predicting no change", "least_change_taken_as_resolved": "4%"}, "mean coordination number": {"bar": "missed, with an error in a change of 13% (15% among films), against a bar of 10% and 69% for predicting no change", "least_change_taken_as_resolved": "17%"}}}, "known_limit": "In the comparison with measurements, five of nine films with much La or Zr had a calculated κ of 1.6 to 1.8 times the measured one, though two of LaLuO₃ had a third too little. So a rise in κ that comes from adding either may not be real.", "atoms_in_the_cell": {"Hf": 19, "La": 4, "O": 66, "Si": 1, "Zr": 10}, "density_g_per_cm3": 7.861, "youngs_modulus_gpa": 148.375, "mean_coordination": 6.676, "mean_bond_length_angstrom": 2.167, "formation_energy_ev_per_atom": -3.707, "static_dielectric_constant": 21.058, "refractive_index": 2.116, "tauc_gap_ev": 5.32, "bulk_modulus_gpa": 136.861, "shear_modulus_gpa": 56.232, "electronic_dielectric_constant": 4.342, "hse06_gap_between_levels_at_gamma_ev": 5.32, "failures": [], "structure_from_the_learned_potential": {"cubic_cell_side_angstrom": 10.817, "positions_angstrom": {"Hf": [[4.035, 2.199, 4.202], [2.735, 0.009, 7.275], [0.608, 4.66, 2.961], [10.092, 9.968, 9.6], [0.917, 6.801, 8.411], [0.306, 7.364, 4.972], [5.763, 10.757, 9.597], [3.315, 3.827, 8.338], [7.059, 1.986, 3.089], [7.111, 2.735, 8.509], [5.972, 4.824, 6.463], [8.248, 10.255, 1.444], [4.639, 7.494, 8.082], [2.57, 8.851, 10.369], [8.85, 2.759, 0.448], [2.92, 5.279, 5.407], [10.782, 10.34, 5.143], [1.073, 2.562, 5.464], [1.081, 4.168, 10.642]], "La": [[10.447, 7.701, 1.273], [3.576, 6.888, 2.267], [7.706, 5.866, 2.903], [5.437, 3.909, 0.528]], "O": [[2.26, 3.573, 4.009], [8.973, 9.668, 7.978], [4.015, 9.252, 6.605], [4.974, 6.537, 9.768], [8.621, 8.902, 2.84], [6.487, 9.698, 0.435], [9.72, 6.797, 7.878], [8.693, 1.809, 7.368], [1.304, 2.07, 0.798], [8.806, 10.394, 4.851], [5.739, 1.174, 4.729], [5.39, 3.827, 8.439], [2.482, 10.503, 0.721], [3.388, 3.383, 10.41], [5.227, 2.818, 2.654], [0.767, 8.926, 6.313], [8.731, 1.33, 1.916], [4.654, 1.0, 0.202], [1.953, 4.997, 1.456], [6.796, 7.875, 3.971], [0.591, 1.056, 3.958], [1.886, 7.779, 1.078], [0.611, 0.864, 6.631], [7.55, 4.022, 10.189], [3.485, 1.676, 8.17], [2.907, 1.165, 5.599], [10.564, 10.226, 1.164], [1.741, 6.2, 3.934], [7.062, 1.578, 10.235], [1.488, 2.777, 9.092], [10.628, 3.373, 6.901], [0.569, 8.443, 9.726], [10.309, 3.96, 1.375], [6.93, 9.421, 5.815], [8.262, 6.469, 0.569], [6.527, 0.12, 2.511], [8.023, 4.542, 7.708], [4.27, 9.065, 3.326], [2.024, 5.252, 9.082], [4.636, 4.037, 5.157], [1.196, 0.16, 8.968], [6.056, 8.855, 8.791], [6.145, 7.02, 6.674], [2.706, 7.842, 8.573], [8.27, 2.066, 4.676], [0.507, 8.967, 3.748], [1.325, 6.294, 6.43], [3.263, 0.855, 2.814], [4.332, 8.602, 0.624], [6.709, 2.903, 6.443], [7.569, 3.603, 1.925], [10.149, 6.26, 3.268], [9.048, 7.868, 5.381], [9.629, 1.083, 10.016], [3.72, 10.272, 9.175], [5.763, 6.198, 1.48], [7.532, 4.992, 5.081], [2.349, 3.68, 6.576], [9.971, 3.574, 9.651], [8.773, 8.989, 10.725], [4.23, 6.69, 4.67], [4.039, 5.617, 7.195], [10.443, 3.703, 4.465], [10.775, 5.963, 10.199], [7.479, 6.905, 9.033], [6.276, 0.795, 7.863]], "Si": [[8.048, 8.876, 4.473]], "Zr": [[10.625, 1.94, 8.385], [6.458, 7.552, 10.726], [8.022, 8.0, 7.421], [8.8, 3.591, 5.94], [5.099, 8.444, 5.034], [7.233, 0.764, 6.054], [8.877, 5.533, 9.501], [1.176, 0.567, 2.048], [2.764, 1.334, 10.157], [4.616, 10.389, 1.802]]}}, "structure_relaxed_by_dft": {"cubic_cell_side_angstrom": 10.788, "positions_angstrom": {"Hf": [[3.985, 2.147, 4.227], [2.622, 10.592, 7.165], [0.654, 4.658, 2.963], [10.062, 9.96, 9.596], [0.928, 6.752, 8.411], [0.421, 7.416, 4.866], [5.673, 10.738, 9.556], [3.306, 3.743, 8.308], [7.019, 1.962, 3.102], [7.08, 2.72, 8.505], [5.954, 4.809, 6.447], [8.2, 10.237, 1.413], [4.642, 7.465, 8.057], [2.572, 8.759, 10.369], [8.841, 2.771, 0.485], [2.942, 5.276, 5.41], [10.751, 10.408, 5.116], [1.02, 2.612, 5.469], [1.109, 4.136, 10.621]], "La": [[10.39, 7.682, 1.237], [3.619, 6.827, 2.245], [7.728, 5.815, 2.869], [5.401, 3.83, 0.521]], "O": [[2.248, 3.567, 4.006], [8.998, 9.665, 7.923], [4.049, 9.136, 6.592], [4.983, 6.518, 9.753], [8.615, 8.882, 2.802], [6.422, 9.701, 0.427], [9.713, 6.779, 7.848], [8.655, 1.835, 7.357], [1.228, 2.046, 0.788], [8.765, 10.428, 4.768], [5.708, 1.152, 4.74], [5.362, 3.788, 8.433], [2.399, 10.423, 0.694], [3.335, 3.34, 10.379], [5.166, 2.752, 2.658], [1.128, 9.202, 6.272], [8.688, 1.329, 1.928], [4.557, 0.961, 0.205], [2.01, 4.94, 1.468], [6.881, 7.802, 4.004], [0.534, 1.126, 3.924], [1.871, 7.694, 1.099], [0.456, 0.966, 6.583], [7.545, 4.008, 10.177], [3.44, 1.619, 8.141], [2.821, 1.093, 5.589], [10.466, 10.193, 1.088], [1.816, 6.208, 3.908], [6.926, 1.611, 10.258], [1.461, 2.762, 9.047], [10.574, 3.453, 6.921], [0.567, 8.417, 9.701], [10.272, 3.993, 1.418], [6.971, 9.373, 5.816], [8.278, 6.441, 0.562], [6.498, 0.092, 2.524], [7.961, 4.548, 7.699], [4.298, 8.997, 3.333], [2.027, 5.203, 9.05], [4.601, 3.948, 5.194], [1.084, 0.173, 8.899], [6.03, 8.843, 8.775], [6.161, 6.994, 6.68], [2.704, 7.779, 8.563], [8.244, 2.09, 4.668], [0.576, 9.05, 3.707], [1.357, 6.394, 6.392], [3.201, 0.803, 2.817], [4.327, 8.557, 0.634], [6.692, 2.899, 6.426], [7.516, 3.583, 1.94], [10.201, 6.317, 3.295], [9.201, 7.979, 5.375], [9.504, 1.098, 9.99], [3.631, 10.19, 9.119], [5.789, 6.155, 1.489], [7.498, 5.008, 5.064], [2.315, 3.698, 6.557], [9.954, 3.576, 9.665], [8.668, 8.95, 10.652], [4.34, 6.578, 4.635], [4.042, 5.598, 7.18], [10.398, 3.764, 4.464], [10.762, 5.94, 10.183], [7.477, 6.91, 9.003], [6.275, 0.793, 7.853]], "Si": [[8.094, 8.873, 4.449]], "Zr": [[10.547, 1.956, 8.367], [6.47, 7.552, 10.69], [8.032, 7.995, 7.396], [8.761, 3.616, 5.939], [5.16, 8.366, 5.019], [7.227, 0.775, 6.051], [8.857, 5.516, 9.475], [1.14, 0.538, 2.045], [2.689, 1.275, 10.061], [4.585, 10.345, 1.808]]}}, "run_times": ["melt and quench on the learned potential PET-MAD-S 1.6 (with VASP's single points, to correct its pressure), 6 runs (98 to 103 atoms): 4,898 to 7,955 s each on 4 vCPUs (Intel Xeon).", "r²SCAN+rVV10 relaxation in VASP, 6 runs (98 to 103 atoms): 522 to 1,287 s each on 16 vCPUs (AMD EPYC, Intel Xeon).", "r²SCAN response to a field in VASP, 4 runs (98 to 103 atoms): 1,494 to 4,942 s each on 16 vCPUs (AMD EPYC, Intel Xeon).", "r²SCAN+rVV10 force constants in VASP, 4 runs (98 to 103 atoms): 686 to 1,249 s each on 16 vCPUs (AMD EPYC, Intel Xeon).", "r²SCAN+rVV10 elastic constants in VASP, 6 runs (98 to 103 atoms): 1,291 to 2,009 s each on 16 vCPUs (AMD EPYC, Intel Xeon).", "HSE06 levels in VASP, 4 runs (98 to 103 atoms): 206 to 618 s each on 16 vCPUs (AMD EPYC, Intel Xeon).", "r²SCAN optical spectrum in VASP, 4 runs (98 to 103 atoms): 649 to 1,143 s each on 16 vCPUs (AMD EPYC, Intel Xeon)."]}